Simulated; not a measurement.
{"formula": "CoRh5Ir4", "space_group": "P4/mmm", "property": "electric field gradients and quadrupole couplings", "method": {"name": "r²SCAN", "program": "dft", "known_error": "These runs use the DFT code's usual PAW data, as the ground state did."}, "notes": ["The gradients are for atoms at rest. Vzz is the tensor's principal value of largest size. A coupling is the size of eQVzz/h, for the isotope's tabulated quadrupole moment Q (Stone, IAEA, INDC(NDS)-0833, 2021). A site's number counts its element's sites in the structure's order.", "Spin–orbit coupling is left out, which can move the gradients at and beside Ir. In our tests it moved some heavy elements' by next to nothing, and Bi's in Bi₂Se₃ by over half.", "The gradients are those of the magnetic state, whose order, uneven filling of the orbitals or slight distortion can give a site a gradient or an asymmetry that the structure's symmetry forbids. Where it makes a site's atoms differ, the largest is given. An NQR line leaves out the hyperfine field of that order, which would split it.", "The remaining notes are on the crystal's structure and ground state.", "r²SCAN puts the magnetic metals Cr, Fe and Co too low in energy beside many of their compounds, so one that has been made can seem unstable, most of all where that element is among its competing phases.", "r²SCAN can give a metal moments that are too large, or that the real one lacks, and can choose the wrong order."], "caution": "Some of these results are doubtful; see the notes after them.", "structure": {"cell": {"a": 2.695, "c": 18.845}, "sites": [["Co", "1a", 0, 0, 0], ["Rh", "1d", 0.5, 0.5, 0.5], ["Rh", "2h", 0.5, 0.5, 0.0932], ["Rh", "2h", 0.5, 0.5, 0.2962], ["Ir", "2g", 0, 0, 0.1948], ["Ir", "2g", 0, 0, 0.3983]], "relaxed_in": "r²SCAN", "starting_structure": "a calculated one from the Alexandria database"}, "values": {"sites": {"Co": {"Vzz_1e21_V_per_m2": 3.42, "asymmetry": 0.0, "isotope": "59Co", "quadrupole_coupling_size_MHz": 34.7, "highest_NQR_line_MHz": 7.43}, "Rh1": {"Vzz_1e21_V_per_m2": -0.39, "asymmetry": 0.0}, "Rh2": {"Vzz_1e21_V_per_m2": 1.27, "asymmetry": 0.0}, "Rh3": {"Vzz_1e21_V_per_m2": -0.68, "asymmetry": 0.0}, "Ir1": {"Vzz_1e21_V_per_m2": 1.19, "asymmetry": 0.0, "Vzz_axis": "along c", "isotope": "191Ir", "quadrupole_coupling_size_MHz": 23.4, "highest_NQR_line_MHz": 11.7}, "Ir2": {"Vzz_1e21_V_per_m2": 2.09, "asymmetry": 0.0, "Vzz_axis": "along c", "isotope": "191Ir", "quadrupole_coupling_size_MHz": 41.2, "highest_NQR_line_MHz": 20.6}}}, "ground_state": {"method": "r²SCAN", "program": "dft", "energy_above_hull_meV_per_atom": 30, "magnetic_order": "antiferromagnetic"}, "notes_on_the_results": {"notes": ["At Ir1, a coarser mesh of k-points changes the gradient by 18%.", "By Löwdin's projections in the DFT code, Ir1's d orbitals hold 7.84 electrons, and dxy + dx²−y² − (dxz + dyz)/2 − dz² is −0.03, with z along the axis of Vzz; Ir2's d orbitals hold 7.85 electrons, and dxy + dx²−y² − (dxz + dyz)/2 − dz² is −0.03, with z along the axis of Vzz. These counts move charge from anions to cations, so they compare only between sites with like neighbours, and to about 0.03 electron. A positive imbalance makes Vzz more positive, but uneven p orbitals, which aren't counted, often outweigh it.", "The gradient at Ir1 and Ir2 is less sure than the known error says.", "At Co, Rh1, Rh2 and Rh3, a coarser mesh of k-points may change the gradient by up to a quarter, or by 0.04 × 10²¹ V/m² where it is small."]}, "run_times": {"this_property": ["r²SCAN single point with electric field gradients (20 atoms, 676 k-points, spin-polarised): 2.9 min on 16 vCPUs (Intel Xeon).", "r²SCAN single point with electric field gradients on a coarser k-mesh as a check (20 atoms, 324 k-points, spin-polarised): 7.2 min on 4 vCPUs (Intel Xeon).", "r²SCAN single point (20 atoms, 338 k-points, spin-polarised): 80 s on 16 vCPUs (AMD EPYC).", "Together these used 97 vCPU-minutes."]}}